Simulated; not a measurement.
{"formula": "MgCoSb", "space_group": "P4/nmm", "property": "relaxed structure and formation energy", "method": {"name": "r²SCAN", "program": "dft", "known_error": "On magnetic metals in our tests, it missed measured formation enthalpies by 0.08 eV per atom and volumes by 2% on average. Its competing phases and elements may have used any of our builds. Put on one zero, their energies agreed within 0.13 meV per atom in nine of ten, but about one magnetic run in fifty ended in another state."}, "notes": ["A learned potential took the relaxation's first steps, and DFT finished it. No distortion of lower symmetry was looked for, except any that an order of spins or orbitals brings, so the crystal may be unstable against one.", "The values with spin–orbit coupling rest on a further run, with no atom moved and the spins started along c. All the others leave it out.", "The hull is built from a list of measured and predicted phases of these elements, in the same method. Most of those were relaxed by a learned potential and then loosely by DFT, which in a few left the potential's cell as it was.", "In our tests the cohesive energies of 22 transition metals missed by 0.4 eV per atom on average, and a compound carries its elements' errors in proportion.", "The states at the Fermi level are averaged over about 0.1 eV.", "r²SCAN puts the magnetic metals Cr, Fe and Co too low in energy beside many of their compounds, so one that has been made can seem unstable, most of all where that element is among its competing phases. In our tests, the formation energies of CoSb, Co₂P, Zr₂Co, HfCo₂, FeGe, FeSi and Cr₃Si lay about 0.1 to 0.2 eV per atom above measured ones, but those of Pt's alloys with Cr or Fe (CrPt₃, FePt, FePt₃ and Fe₃Pt) lay about as far below.", "r²SCAN can give a metal moments that are too large, or that the real one lacks, and can choose the wrong order."], "structure": {"origin_choice": 2, "cell": {"a": 4.219, "c": 6.126}, "sites": [["Mg", "2c", 0.25, 0.25, 0.2795], ["Co", "2a", 0.75, 0.25, 0], ["Sb", "2c", 0.25, 0.25, 0.7568]], "relaxed_in": "r²SCAN", "before_relaxation": {"source": "a calculated one from the Alexandria database", "space_group": "P4/nmm", "origin_choice": 2, "cell": {"a": 4.231, "c": 6.184}, "sites": [["Mg", "2c", 0.25, 0.25, 0.2809], ["Co", "2a", 0.75, 0.25, 0], ["Sb", "2c", 0.25, 0.25, 0.7549]]}}, "values": {"formation_energy_eV_per_atom": -0.212, "energy_above_hull_meV_per_atom": 97, "cohesive_energy_eV_per_atom": 3.21, "band_gap_eV": 0.0, "states_at_fermi_level_per_eV_per_atom": 0.44, "unenhanced_sommerfeld_coefficient_mJ_per_K2_per_mol_of_atoms": 1.04, "density_g_per_cm3": 6.24, "volume_Å3_per_atom": 18.17, "magnetic_order": "antiferromagnetic", "kind_of_order_is_decided_in_this_method": true, "net_moment_μB_per_formula_unit": 0.0, "formation_energy_with_spin_orbit_eV_per_atom": -0.21, "band_gap_with_spin_orbit_eV": 0.0, "states_at_fermi_level_with_spin_orbit_per_eV_per_atom": 0.45, "dimensions_of_bonding": 3, "is_polar": false, "nearest_neighbours_Å": {"Co–Sb": 2.58, "Mg–Co": 2.72}, "neighbours": {"Mg": "4 Co at 2.72 Å and 5 Sb (1 at 2.92 and 4 at 2.99 Å) [1 more Sb at 3.20 Å]", "Co": "4 Sb at 2.58 Å, 4 Mg at 2.72 Å and 4 Co at 2.98 Å", "Sb": "4 Co at 2.58 Å and 5 Mg (1 at 2.92 and 4 at 2.99 Å) [1 more Mg at 3.20 Å]"}, "lowest_mixture_of_other_formulas": [{"formula": "Mg3Sb2", "space_group": "Ia-3", "share_of_atoms": 0.556, "formation_energy_eV_per_atom": -0.517, "structure_is_from": "the Materials Project"}, {"formula": "Co", "share_of_atoms": 0.296}, {"formula": "CoSb3", "space_group": "Im-3", "share_of_atoms": 0.148, "formation_energy_eV_per_atom": -0.142, "structure_is_from": "the Materials Project"}], "energy_above_that_mixture_meV_per_atom": 97}, "notes_on_the_results": {"notes": ["The formation energy is relative to hcp Mg, ferromagnetic fcc Co (lower in r²SCAN than its usual form) and rhombohedral Sb.", "The Mg₃Sb₂ in the mixture lies 21 meV per atom below its usual form, which is in space group P-3m1 (COD 1539534).", "Learned potentials relaxed some other structures of this formula and put them higher, and DFT didn't calculate them. The nearest is in space group F-43m, and is estimated to lie about 70 meV per atom higher.", "The relaxed crystal is itself among the listed phases, one from Alexandria."]}, "run_times": {"relaxation_and_ground_state": ["The learned potential PET-OMat, first guess at the structure, which DFT may not use (6 atoms): 8 s on 4 vCPUs (AMD EPYC).", "r²SCAN single point, 11 runs: from 7 s (6 atoms, 96 k-points, spin-polarised) to 21 s (6 atoms, 810 k-points, spin-polarised) on 4 vCPUs (AMD EPYC), summing to 2.4 min.", "r²SCAN single point, 8 runs (spin-polarised): from 9 s (12 atoms, 200 k-points, light settings) to 13 s (12 atoms, 392 k-points) on 16 vCPUs (AMD EPYC), summing to 90 s.", "r²SCAN relaxation, 3 runs (spin-polarised): from 8 s (6 atoms, 384 k-points, 5 steps) to 19 s (12 atoms, 192 k-points, 6 steps) on 16 vCPUs (AMD EPYC), summing to 40 s.", "r²SCAN single point with band energies (12 atoms, 392 k-points, bands at 121 k-points, spin-polarised): 28 s on 16 vCPUs (AMD EPYC).", "r²SCAN single point with density of states (12 atoms, 147 k-points, 1,176-point k-mesh for the density of states, spin-polarised): 13 s on 16 vCPUs (AMD EPYC).", "r²SCAN+SOC single point with density of states (12 atoms, 147 k-points, 1,176-point k-mesh for the density of states): 54 s on 16 vCPUs (AMD EPYC).", "Together these used 70 vCPU-minutes."]}}